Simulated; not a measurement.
{"formula": "Y4Ti3SnO14", "space_group": "R-3m", "property": "large polarons", "method": {"name": "r²SCAN, by Fröhlich's model and Feynman's solution of it, from the band masses, the Born charges and the vibrations at Γ", "program": "dft", "known_error": "In our tests on six simple semiconductors and halides, the electrons' coupling lay within 20% of the value that follows from measurements in five (listed by Devreese, arXiv:cond-mat/0004497) and was half of it in CuCl (whose measured phonon we took from memory), and holes, edges of d or f bands and compounds of Pb, Bi or Po weren't tested."}, "notes": ["The values leave out spin–orbit coupling.", "The remaining notes are on the crystal's structure and ground state.", "In a wide-gap oxide of Ti, V, Nb, Ta, Mo or W, the gap in r²SCAN is typically 0 to 15% below the measured edge of absorption, by our tests."], "values": {"electron_frohlich_coupling": null, "electron_polaron_binding_meV": null, "electron_polaron_mass_m_e": null, "hole_frohlich_coupling": null, "hole_polaron_binding_meV": null, "hole_polaron_mass_m_e": null, "mean_longitudinal_polar_phonon_meV": null}, "structure": {"cell": {"a": 7.197, "c": 17.6}, "sites": [["Y", "3a", 0, 0, 0], ["Y", "9d", 0.5, 0, 0.5], ["Ti", "9e", 0.5, 0, 0], ["Sn", "3b", 0, 0, 0.5], ["O", "6c", 0, 0, 0.1241], ["O", "18h", 0.1353, 0.8647, 0.69], ["O", "18h", 0.1437, 0.8563, 0.4439]], "relaxed_in": "r²SCAN", "starting_structure": "a calculated one from the Materials Project"}, "ground_state": {"method": "r²SCAN", "program": "dft", "energy_above_hull_meV_per_atom": 10, "magnetic_order": "none"}, "notes_on_the_results": {"notes": ["A vibration at Γ is imaginary, at 62i cm⁻¹, so the crystal would distort. That vibration's kinetic energy is 99% Ti. The model can't be solved with that vibration. ε∞, which doesn't depend on the vibrations, is 4.96."]}, "run_times": {"this_property": ["r²SCAN DFPT Γ-point phonons, permittivity and Born charges with their ground state (22 atoms, 50 k-points, further k-points of its own for the field's response): 41 s on 16 vCPUs (AMD EPYC).", "r²SCAN single point with band energies, 2 runs (22 atoms, 50 k-points): 11 s (bands at 56 k-points) and 14 s (bands at 98 k-points) on 16 vCPUs (AMD EPYC).", "r²SCAN single point with band energies, 6 runs (22 atoms, 50 k-points): from 11 s (bands at 8 k-points) to 17 s (bands at 18 k-points) on 4 vCPUs (AMD EPYC), summing to 87 s.", "Together these used 23 vCPU-minutes."]}}